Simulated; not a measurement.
{"formula": "Pd5Sb2", "space_group": "P6_3cm", "property": "plasma frequency and Fermi velocity", "method": {"name": "r²SCAN", "program": "The DFT code and BoltzTraP2 26.3.1", "known_error": "In our tests on 28 metals, its plasma frequencies missed the measured ones by 13% in the median and were mostly too high, most of all in the magnets Fe and FeSn, at 1.7 and 2.6 times the measured."}, "notes": ["BoltzTraP2 interpolated the bands from 1140 irreducible k-points. The sums over the Fermi surface are at 300 K, without spin–orbit coupling. The plasma frequency is Drude's, unscreened. All electrons are taken to have one mean free path λ, which isn't calculated. Correlations that make electrons heavier are left out."], "values": {"plasma_frequency_eV": 2.04, "rms_fermi_velocity_1e5_m_per_s": 3.04, "resistivity_times_mean_free_path_1e-16_ohm_m2": 38.8, "lowest_plasma_frequency_eV": 2.0, "highest_plasma_frequency_eV": 2.11, "resistivity_times_mean_free_path_along_best_axis_1e-16_ohm_m2": 34.6, "resistivity_times_mean_free_path_along_worst_axis_1e-16_ohm_m2": 41.3}, "structure": {"cell": {"a": 7.663, "c": 14.018}, "sites": [["Pd", "2a", 0, 0, 0], ["Pd", "4b", "1/3", "2/3", 0.1459], ["Pd", "6c", 0.262, 0, 0.1709], ["Pd", "6c", 0.3102, 0, 0.3784], ["Pd", "6c", 0.3703, 0, 0.7691], ["Pd", "6c", 0.372, 0, 0.9794], ["Sb", "2a", 0, 0, 0.2998], ["Sb", "4b", "1/3", "2/3", 0.3461], ["Sb", "6c", 0.3318, 0, 0.573]], "relaxed_in": "r²SCAN", "starting_structure": "a measured one from the Crystallography Open Database"}, "ground_state": {"method": "r²SCAN", "program": "dft", "energy_above_hull_meV_per_atom": 2, "magnetic_order": "none"}, "notes_on_the_results": {"notes": ["The plasma frequency is 2.00 eV in the ab plane and 2.11 along c, with a root mean square of 2.04. On their own k-mesh, these sums have 0.29 states per eV and atom at the Fermi level.", "The resistivity times λ is 41.3 × 10⁻¹⁶ Ω m² in the ab plane and 34.6 along c, with a harmonic mean of 38.8."]}, "run_times": {"this_property": ["r²SCAN single point with band energies, 20 runs (42 atoms, 75 k-points): from 48 s (bands at 21 k-points) to 6.5 min (bands at 285 k-points) on 16 vCPUs (AMD EPYC), summing to 88 min.", "BoltzTraP2, band interpolation and Boltzmann transport, 6 runs (42 atoms, 12 bands): from 2 s (21 irreducible k-points) to 24 s (1,140 irreducible k-points) on 4 vCPUs (AMD EPYC), summing to 44 s.", "Together these used 23 vCPU-hours."]}}